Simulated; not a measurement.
{"material": "amorphous Ti₀.₆Be₀.₄O₁.₆ on monolayer WS₂", "family": "amorphous insulators on monolayer channels", "design": {"channel": "WS2", "host": "Ti", "guest": "Be", "share": 0.4, "nitrogen": 0}, "what": "band alignment of amorphous Ti₀.₆Be₀.₄O₁.₆ and monolayer WS₂, as the mean of 16 stacks", "method": "A stack is periodic, with one perfect trigonal prismatic sheet of 12 formula units between the two faces of a film of the insulator. The film was melted and quenched alone by the learned potential PET-MAD, with every mass set to 25 u, and four hydrogens on each face, which extra anions balance (two H₂O in an oxide). Restraints kept it within 21 Å, the anions apart, and each hydrogen on an anion near its face. That potential, with D3's dispersion, laid the sheet on the film and set the stack's height. Then r²SCAN+rVV10 relaxed its atoms for up to about eight steps at Γ, and r²SCAN at one other k-point lined up the sheet and the film's middle by the potentials at their atoms. The insulator's edges are medians over 6 cells of the glass alone, which PET-MAD quenched and r²SCAN relaxed. They are from PBE0 with 1/ε∞ of exact exchange, in one snapshot of PET-MAD's zero-point and 300 K vibrations. The sheet is cut from the 2H crystal, as r²SCAN+rVV10 relaxes that. Its edges are the free sheet's in HSE06, each moved as spin–orbit coupling moves r²SCAN's. The code is our DFT code, but for the crystal, the spin–orbit shifts and the glass's ε∞, which are VASP's. The optical permittivity is from r²SCAN in VASP.", "check_against_measurements": {"summary": "This method failed its check, against 20 barriers for holes by photoemission on MoS₂ and WS₂ of one or more layers. A change of insulator was 1.31 eV off (root mean square), where 0.5 was allowed and predicting no change gives 1.28. The values were 1.0 eV off, and the worst, one each of TiO₂ and ZnO, 2.5 eV. Three changes of channel on silica were 0.95 eV off, against 0.57. Six conduction edges by internal photoemission were from 0.4 eV too low to 1.4 eV too high. These figures are from before hydrogen was tethered to the anions in the melt. The channel's gap, which the barrier for electrons subtracts, is unchecked, as are the density, the permittivity and the bonds.", "properties": {}}, "caveats": ["The barriers rest on the dipoles of the film's faces, which the potential and the assumed amount of hydrogen set, and the standard errors leave that out. The potential feels no long-range field, and nothing keeps a film unpolarised. So a stack's barriers are for the film's middle, between faces whose own can differ by 2 eV. An insulator that is grown on a sheet may meet it quite differently, and its screening of the sheet's gap isn't included.", "A stack has a gap if r²SCAN gives it over 0.3 eV at its one k-point. The others are averaged in, and the mean is unsound if they are the majority.", "By our own rule, a cell is partly crystallised if its cations' strongest Bragg peak is over half a perfect crystal's. Glassy ones have 0.15 to 0.4 of it, and some lie between.", "The hybrid's gaps of these glasses can miss those of real films by about 2 eV either way. Silica's is 9.9 eV against a measured 8.9 (Afanas'ev and Stesmans, 2000).", "The quick quench leaves defects in some films, such as molecules of water, or silicon with under four anions."], "percent_of_stacks_with_a_gap": 100.0, "channel_gap_ev": 2.09, "values": {"electron_barrier_ev": 0.59, "hole_barrier_ev": 2.372, "insulator_gap_ev": 5.052, "density_g_cm3": 3.174, "optical_permittivity": 4.152}, "standard_errors_of_sampling": {"electron_barrier_ev": 0.108, "hole_barrier_ev": 0.097, "insulator_gap_ev": 0.084, "density_g_cm3": 0.031, "optical_permittivity": 0.075}, "standard_deviation_between_stacks_ev": 0.316, "with_the_glass_edges_from": {"r2scan": {"electron_barrier_ev": -0.197, "hole_barrier_ev": 1.491}, "hse06": {"electron_barrier_ev": 0.335, "hole_barrier_ev": 2.188}, "dielectric_dependent_pbe0_at_rest": {"electron_barrier_ev": 0.694, "hole_barrier_ev": 2.553}}, "partly_crystallised_but_counted_with_the_rest": {"stacks": "0 of 16", "cells_of_the_glass": "0 of 6"}, "estimate_for_four_sheets": {"how": "No such stack was calculated. Four free sheets' edges are placed by the potentials at their outermost sheet's atoms, in the monolayer's line-up. They are from a 6×6 k-mesh, which can widen the gap by about 0.1 eV.", "electron_barrier_ev": 0.625, "hole_barrier_ev": 2.753, "channel_gap_ev": 1.674}, "definitions": "The barrier for holes is the channel's valence edge less the insulator's, and that for electrons is the insulator's conduction edge less the channel's. By our own rule, the glass's valence edge passes over one filled level for every 20 anions, which in oxides usually puts it 0.2 to 0.7 eV under the highest, and with nitrogen can put it further. Its conduction edge passes over up to as many empty levels that are spread over fewer than ten atoms.", "run_times": ["r²SCAN and HSE06 on the channel in our DFT code, 2 runs (3 to 12 atoms): 22 to 28 s each on 16 vCPUs (AMD EPYC, Intel Xeon).", "melt, quench and vibrations of the glass with PET-MAD, 6 runs (117 atoms): 2,431 to 4,009 s each on 4 vCPUs (AMD EPYC).", "r²SCAN relaxation of the glass in our DFT code, 6 runs (117 atoms): 171 to 417 s each on 16 vCPUs (AMD EPYC).", "levels of the glass in our DFT code, once with HSE06 and twice with dielectric-dependent PBE0, 6 runs (117 atoms): 434 to 1,098 s each on 16 vCPUs (AMD EPYC, Intel Xeon).", "melt and quench of the film with PET-MAD, 16 runs (142 atoms): 2,211 to 3,028 s each on 4 vCPUs (AMD EPYC).", "relaxation of the sheet on the film with PET-MAD and D3, 16 runs (178 atoms): 366 to 1,260 s each on 4 vCPUs (AMD EPYC, Intel Xeon).", "r²SCAN+rVV10 relaxation of the stack in our DFT code, 16 runs (178 atoms): 61 to 103 s each on 16 vCPUs (AMD EPYC, Intel Xeon)."]}